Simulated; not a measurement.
{"what": "The least recoil energy that knocks Se off a surface, as in sputtering and in the ion step of plasma atomic layer etching", "surface": "a monolayer of WSe₂", "kick": "It's given to the Se atom, 50° from the outward normal, towards one azimuth that was drawn at random from those with no atom straight ahead.", "series": "Other records change the material, its ending, the modifier, its coverage, the kicked atoms or the angle.", "method": "Born–Oppenheimer molecular dynamics in plane-wave PAW DFT, with r²SCAN in VASP, a cutoff of 400 eV and no dipole correction. It has Γ alone, Gaussian smearing of 0.08 eV, whose free energy it follows, and the PAW files Se and W.", "search": "The kicked atoms are given one common velocity, and the rest start still, at 0 K. Velocity Verlet moves them on VASP's forces, with no thermostat and a time step that keeps each move under about 0.1 Å. As bonds stretch, the electrons are solved again from spin-polarised starts, and a lower state is taken. A trial near the threshold then goes back to about where that state became the lower. The energy that it still gains is added to the outward motion of the kicked atoms and their ligands. A trial ends once the leading atom has turned back, or has come clear, with whatever it carries, by 2.5 Å more than the covalent radii's sum and at least 4 Å, or by 0.8 Å less once it's over the whole slab and pulled by under 0.2 eV/Å. One that does neither in 1.6 ps or 700 steps, or that nears the slab's next image, counts as not leaving. One that is clear counts as leaving if it has energy to spare. That is its kinetic energy along the normal, less the binding that remains and the numerical drift of the total energy, of which a hot molecule, or one with atoms that weren't kicked, is charged only its rise's share. The binding comes from the slab and the fragment calculated apart, each neutral and as it stands. Kicks are tried until one that takes it off and one that doesn't lie within 6%. That assumes that a stronger kick never does less, which can fail where the atom runs into others or can take them with it. Where that seemed likely, a weaker kick was tried too.", "limits": "This is one site and one direction, and counts only the first flight. What leaves is taken to be neutral, and the electrons stay in their lowest state that was found. Their total spin is free to change, which a real flight may be too quick for, and would then cost more. There are no vibrations, which would spread the threshold, and no spin–orbit coupling, which would lower it for a heavy open-shell atom. It isn't the ion energy at which sputtering begins, since an ion passes on only part of its energy, and that has to be turned outwards.", "check_against_measurements": "Three thresholds in r²SCAN were checked against electron-beam damage. A threshold's largest part is the energy to free an atom, which was checked by 24 elements' cohesive energies, without zero-point or spin–orbit terms. In r²SCAN those are a mean of 0.36 eV (6%) off, and the differences between elements 0.51 eV (25%), of which 94% have the right sign. Those differences miss the mark of 20% that was set beforehand. The three thresholds meet theirs, which counts as a pass for a compound's bare sheet, though only one of them is such a sheet.", "slab": "W₁₆Se₃₂, over 151 Å². The sheet has the bulk crystal's lattice, and hangs free. Its lattice is r²SCAN+rVV10's, from our DFT code. Its free atoms were relaxed in r²SCAN in VASP, to a largest force of 0.01 eV/Å.", "threshold_in_r²SCAN": {"eV": 6.84, "between_eV": [6.656, 7.022], "found": "as the middle of those two kicks, to within 2.7%", "the_Se_leaves_just_above_it_as": "Se", "ratio_to_the_frozen_removal_energy": 1.17}, "the_kicked_atoms": {"about": "In r²SCAN, before the kick. Bonds are judged by distance, up to 1.25 times the covalent radii's sum, but none is counted between a compound's cations, and only one for an H on a non-metal. Bader's charges scatter by about 0.1 e between like atoms.", "kicked_mass_Da": 79.0, "depth_of_the_Se_under_the_highest_atom_Å": 0.0, "bonds_to_the_rest_Å": {"Se–W": [2.53, 2.53, 2.53]}, "in_the_way": "Going straight, a kicked Se would pass 2.29 Å from Se 36. They're 3.30 Å apart at rest, and their covalent radii sum to 2.40.", "Bader_charges_e": {"the_kicked_Se": -0.5, "mean_of_the_atoms_that_hold_it": {"W": 0.99}}, "the_slab's_gap_on_these_k_points_eV": 2.45}, "frozen_removal_energy": {"about": "The energy to take the kicked atoms far away with every atom frozen, theirs and the slab's, as single points on the r²SCAN structure. The slab and the free atoms are each neutral, and each the lowest that a few starting spins led to. The other methods start from r²SCAN's electronic states, and only rVV10 has long-range dispersion. Nothing relaxes, so it's more than a desorption energy.", "eV": {"r²SCAN": 5.82, "r²SCAN+rVV10": 6.07, "PBEsol": 6.37, "RPBE": 5.01, "HSE06": 5.9}, "the_methods": "agree that it costs energy", "spread_eV": 1.36, "spread_%_of_r²SCAN's": 23.3, "moments_in_r²SCAN_μB": {"free Se": 2, "the slab that is left": 0.0}}, "trials_in_r²SCAN": [{"kick_eV": 6.254, "outcome": "the Se turned back", "after_fs": 185, "steps_calculated": 42, "highest_rise_Å": 1.55, "gained_by_changes_of_spin_state_eV": 0.08, "drift_of_the_total_energy_%_of_the_kick": 0.1}, {"kick_eV": 6.656, "outcome": "the Se turned back", "after_fs": 630, "steps_calculated": 119, "highest_rise_Å": 3.13, "gained_by_changes_of_spin_state_eV": 0.01, "drift_of_the_total_energy_%_of_the_kick": -0.2}, {"kick_eV": 7.022, "outcome": "Se leaves", "after_fs": 319, "steps_calculated": 64, "highest_rise_Å": 3.97, "kinetic_energy_along_the_normal_eV": 0.31, "binding_that_remains_eV": 0.06, "spare_eV": 0.25, "gained_by_changes_of_spin_state_eV": 0.04, "drift_of_the_total_energy_%_of_the_kick": 0.0}, {"kick_eV": 7.884, "outcome": "Se leaves", "after_fs": 223, "steps_calculated": 59, "highest_rise_Å": 4.13, "kinetic_energy_along_the_normal_eV": 1.14, "binding_that_remains_eV": 0.05, "spare_eV": 1.09, "gained_by_changes_of_spin_state_eV": 0.02, "drift_of_the_total_energy_%_of_the_kick": 0.0}, {"kick_eV": 13.14, "outcome": "Se leaves", "after_fs": 123, "steps_calculated": 61, "highest_rise_Å": 3.95, "kinetic_energy_along_the_normal_eV": 4.36, "binding_that_remains_eV": 0.07, "spare_eV": 4.3, "gained_by_changes_of_spin_state_eV": 0.04, "drift_of_the_total_energy_%_of_the_kick": -0.1}], "the_slowest_flight_that_left": {"about": "In r²SCAN, after the kick of 7.022 eV. The rise, the kinetic energy and the pull are along the normal, for the centre of mass of the kicked atoms with any ligands that hung on them, less any that have broken away. Their moment is that within the PAW spheres, which hold only part of it.", "columns": ["fs", "rise_Å", "kinetic_energy_eV", "the_cell's_potential_energy_eV", "pull_back_eV_per_Å", "moment_μB"], "rows": [[21.75, 0.53, 1.84, 2.37, 2.72, 0.0], [52.2, 1.05, 0.83, 5.23, 0.87, 0.27], [91.16, 1.57, 0.67, 5.85, 0.26, 0.65], [127.16, 2.01, 0.57, 6.04, 0.17, 0.83], [175.16, 2.56, 0.5, 5.96, 0.12, 1.0], [217.16, 3.01, 0.44, 5.74, 0.15, 1.07], [271.16, 3.54, 0.36, 5.9, 0.14, 1.09]], "hardest_pull_eV_per_Å": 2.75, "at_a_rise_of_Å": 0.48, "as_Se_comes_clear": {"angle_from_the_normal_deg": 27, "kinetic_energy_of_its_sideways_motion_eV": 0.08, "kinetic_energy_of_the_slab_eV": 0.83, "largest_move_of_an_atom_of_the_slab_Å": 0.31}}, "least_energy_of_a_particle_that_could_give_the_kick": {"about": "By the kinematics of one elastic head-on collision, from the r²SCAN threshold. They hold only for one direct hit from behind the atom, as by an electron that has crossed a thin foil, and aren't thresholds for a plasma's ions.", "an_ion_eV": {"He": 37.2, "Ne": 10.5, "Ar": 7.66, "Kr": 6.85, "Xe": 7.29}, "an_electron_keV": 205.0}, "tests_of_the_method": {"The frozen removal energy in r²SCAN on a shifted 2×2 mesh": {"eV": 5.75, "difference_eV": -0.07, "difference_%": -1.1}, "The frozen removal energy in r²SCAN with harder or semicore PAW files at 600 eV": {"eV": 5.8, "difference_eV": -0.02, "difference_%": -0.3}}, "structure": {"about": "In Å, with atoms counted from 0.", "cell": [[13.2, 0.0, 0.0], [-6.6, 11.431, 0.0], [0.0, 0.0, 17.3]], "symbols": ["Se", "Se", "Se", "Se", "Se", "Se", "Se", "Se", "Se", "Se", "Se", "Se", "Se", "Se", "Se", "Se", "W", "W", "W", "W", "W", "W", "W", "W", "W", "W", "W", "W", "W", "W", "W", "W", "Se", "Se", "Se", "Se", "Se", "Se", "Se", "Se", "Se", "Se", "Se", "Se", "Se", "Se", "Se", "Se"], "positions": [[1.651, 0.953, 2.005], [0.0, 3.811, 2.007], [-1.649, 6.669, 2.007], [-3.298, 9.527, 2.008], [4.951, 0.954, 2.007], [3.3, 3.811, 2.007], [1.65, 6.669, 2.007], [0.001, 9.526, 2.008], [8.251, 0.953, 2.008], [6.601, 3.811, 2.008], [4.951, 6.669, 2.008], [3.3, 9.525, 2.008], [11.549, 0.952, 2.007], [9.9, 3.81, 2.008], [8.25, 6.669, 2.008], [6.6, 9.525, 2.007], [0.001, 1.905, 3.667], [-1.65, 4.764, 3.668], [-3.299, 7.622, 3.668], [-4.949, 10.479, 3.667], [3.3, 1.905, 3.667], [1.65, 4.763, 3.668], [0.001, 7.622, 3.668], [-1.649, 10.48, 3.668], [6.601, 1.906, 3.668], [4.951, 4.763, 3.668], [3.301, 7.62, 3.669], [1.651, 10.479, 3.669], [9.901, 1.905, 3.668], [8.251, 4.764, 3.669], [6.601, 7.621, 3.669], [4.951, 10.478, 3.668], [1.651, 0.953, 5.327], [0.0, 3.81, 5.329], [-1.649, 6.67, 5.329], [-3.299, 9.528, 5.329], [4.95, 0.954, 5.328], [3.3, 3.809, 5.328], [1.65, 6.668, 5.329], [0.001, 9.527, 5.329], [8.251, 0.953, 5.329], [6.601, 3.811, 5.33], [4.951, 6.668, 5.329], [3.301, 9.526, 5.329], [11.551, 0.952, 5.328], [9.901, 3.81, 5.329], [8.251, 6.67, 5.329], [6.602, 9.526, 5.328]], "held_atoms": [], "kicked_atoms": [32], "direction_of_the_kick": [0.721, -0.259, 0.643], "moves_of_over_0.2_Å_by_the_end_of_the_trial_at_7.022_eV": {"Se 0": [0.07, -0.05, -0.2], "Se 9": [0.1, -0.07, 0.17], "Se 10": [0.14, -0.1, 0.14], "W 16": [0.28, -0.14, -0.03], "W 25": [0.1, -0.09, 0.15], "Se 32": [1.89, 0.34, 3.97], "Se 33": [0.18, -0.14, 0.01], "Se 38": [0.16, -0.1, 0.1], "Se 41": [0.12, -0.09, 0.14], "Se 42": [0.13, -0.06, 0.14], "Se 43": [0.19, -0.05, 0.08], "Se 44": [0.22, -0.06, 0.01], "Se 45": [0.18, -0.07, 0.1]}}, "run_times": ["r²SCAN relaxation in VASP (48 atoms): 405 s on 16 vCPUs (AMD EPYC).", "single point in VASP (r²SCAN), 9 runs (47 to 48 atoms): 68 to 519 s each on 16 vCPUs (AMD EPYC, Intel Xeon).", "single points of a free atom or molecule in VASP, in several spin states (r²SCAN), 2 runs (1 atoms): 37 to 46 s each on 16 vCPUs (AMD EPYC, Intel Xeon).", "a leg of a r²SCAN trajectory in VASP, 9 runs (48 atoms): 769 to 4,656 s each on 16 vCPUs (AMD EPYC, Intel Xeon).", "single points in VASP (r²SCAN, r²SCAN+rVV10, PBEsol, RPBE), 2 runs (47 to 48 atoms): 152 to 175 s each on 16 vCPUs (AMD EPYC, Intel Xeon).", "single points of a free atom or molecule in VASP, in several spin states (r²SCAN, r²SCAN+rVV10, PBEsol, RPBE) (1 atoms): 63 s on 16 vCPUs (AMD EPYC).", "r²SCAN single point in VASP, with Bader's charges by critic2 (48 atoms): 139 s on 16 vCPUs (Intel Xeon).", "single points in VASP (r²SCAN, HSE06), 2 runs (47 to 48 atoms): 284 to 308 s each on 16 vCPUs (AMD EPYC).", "single points of a free atom or molecule in VASP, in several spin states (r²SCAN, HSE06) (1 atoms): 50 s on 16 vCPUs (Intel Xeon)."]}